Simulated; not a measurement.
{"step": "RhCl(PF3)2* → RhCl(PF3)* + PF3*", "covered_by": "O*, 14 in the cell, or 7.9 a nm²", "face": "Rh(211)", "about": "Part of a network of reactions for the thermal atomic layer deposition of Rh on itself. The slab was cut from the crystal at rev-vdW-DF2's lattice (a = 3.811 Å), and is 8.4 Å thick, with its lowest 50% of atoms held. It has (111) terraces three atoms wide, between (100) steps. In rev-vdW-DF2's tests of this slab with Cl, CO and an adatom, a finer k-mesh than the energies' moved an energy of adsorption by up to 0.02 eV (1.3%), a wider cell (where the site was the same) by 0.006 eV (0.4%), and more held layers by 0.03 eV (1.7%), where the percentages are of those energies' mean size. The clean slab has no moment in rev-vdW-DF2, but r²SCAN+rVV10 has a magnetic state that is 2 meV an atom lower, which isn't used.", "method": "Plane-wave PAW DFT in our DFT code. rev-vdW-DF2 made the structures and vibrations, from starts that learned potentials proposed, and r²SCAN+rVV10, optB88-vdW and RPBE are single points on those structures. optB88-vdW is close kin to rev-vdW-DF2, so their agreement shows little. RPBE has no dispersion, so it binds large fragments too weakly, to the slab and to each other. A star marks what is adsorbed. Energies are electronic, with no zero-point energy unless they say so. PET-MAD ran with D3 dispersion. The slab is Rh120, with its lowest 60 atoms held, in a cell of 1.78 nm² by 25 Å, with a dipole correction. Its k-mesh is 2×2 shifted for structures and 2×2 shifted for energies, which are extrapolated from a Gaussian smearing of 0.2 eV. Each energy had a search for lower electronic states. rev-vdW-DF2's also tested for a magnet, and the other methods have spin only where it found one. In a bond or a structure the slab's atoms are marked (s) and the layer's (l), and z is from the slab's highest atom under the layer alone. Atoms count as bonded within 1.22 times the sum of their covalent radii plus 0.1 Å, and hollows of different stacking aren't told apart. Wavenumbers are with the slab held still, so by the reduced mass the stretch of a bond to one of its atoms is too low, by up to about half where that atom is much the lighter. The layer is held still too, so the stretch of a heavy atom's bond to one of its light atoms can be several times too low. The layer's copies are spectators, and whatever the equation names is added to them. Every structure has that same count, which stay whole on the slab but are arranged anew, and its energy is taken against the layer alone, as its own search arranged it, which needn't be the lowest way. What is added can squeeze the spectators into the rest of a small cell, which can cost more than on a wide face at this coverage. Only a metal atom that is added, bare or in a complex, may bond to spectators, and not if one of its ligands is their like. Any other bond to one counts as another species, and so as another step. Whether such a layer would form, or last at a process's temperature, isn't tested here. Each reactant and product is at its lowest found, in a cell of its own with the whole layer. But RhCl(PF3)2* was sought by landing the free molecule, so a lower form may lie behind a barrier. A path may pass through such a form, and the values still count from the given one.", "the_layer_alone_in_rev-vdW-DF2": {"copies_by_their_bonds": {"O to 3 Rh": 13, "O to 2 Rh": 1}}, "search": "The learned potential PET-MAD began 18 scans and 40 guesses with the bonds half made, tried tops in 64 further arrangements of the spectators, and refined the lowest. Another search began from a low pose of RhCl(PF3)2* that DFT had relaxed, and DFT also tried pulling that apart. DFT tried only the lowest few paths, and a lower one may exist. Moves between sites, of the spectators too, are taken to be faster than the step.", "known_errors": ["Against 15 barriers of small molecules on Ru, Rh, Ir and NiAl, derived from measurements (three are those of functionals that match molecular beams, one of them RPBE), the mean absolute error was 0.41 eV (46% of the mean size) in rev-vdW-DF2, 0.50 (55%) in r²SCAN+rVV10, 0.35 (39%) in optB88-vdW and 0.16 (18%) in RPBE. On average rev-vdW-DF2 put the 7 from the gas 0.56 eV (77%) too low, the 5 splittings on the surface 0.29 eV (31%) too low and the 3 recombinations 0.28 eV (22%) too high. In rev-vdW-DF2, 29 differences between them of over 0.2 eV (0.87 on average) were 58% off, and 86% had the right sign. So rev-vdW-DF2 missed our pass mark (0.2 eV and 25%, with differences under 50% off and 85% right in sign). RPBE met it. Trends between faces are barely tested. No measured case had a halogen, a precursor or a large ligand, or was on Mo or a silicide.", "In all 26 whole reactions that were checked against tabulated enthalpies (of metal halides, carbonyls and RuO₄), all four methods put the way from the gaseous precursor to the film too far uphill, by a mean 1.6 to 1.9 eV a molecule (47% to 57% of the mean size). Their spread doesn't show this error, and how it's shared among the steps is unknown.", "That check is of clean faces. Among spectators only two values were checked, water's binding among O on Ru and CO's barrier to burning among O on Rh (with 0.44 of a layer, against the measured 0.5), and the mean absolute error was 0.18 eV (20% of the mean size) in rev-vdW-DF2, 0.33 (37%) in r²SCAN+rVV10, 0.18 (21%) in optB88-vdW and 0.27 (30%) in RPBE. These are too few for a pass.", "A lower arrangement may exist. A fragment that is no step's reactant has seldom had such a start.", "Of 161 random states and tops on covered faces, a search twice as long from another seed found one lower by over 0.1 eV for 29 (18%), by 1.12 eV at most, and only a higher one for 25. It found one for 1 of the 2 that had none.", "In 14 random cases with no spin in the narrower cells, VASP's r²SCAN+rVV10 gave the saddles' heights over their two ends within 0.008 eV of this program's on average (1.0% of their mean size), and 0.04 eV at worst."], "outcome": "The top is a saddle that was converged on DFT's forces, with a negative curvature along its mode. DFT relaxations from its two sides gave the structures before and after it. Those could stop at 0.05 eV/Å, so either may be a shelf and no true minimum.", "top_above_the_reactants_eV": {"covered": {"rev-vdW-DF2": 0.42, "r²SCAN+rVV10": 0.22, "optB88-vdW": 0.44, "RPBE": 0.86, "range": "0.64 eV, 132% of their mean size (0.22 eV without RPBE)"}}, "top_above_the_free_molecule_eV": {"covered": {"rev-vdW-DF2": -2.25, "r²SCAN+rVV10": -2.95, "optB88-vdW": -2.26, "RPBE": 0.27, "range": "3.22 eV, 167% of their mean size (0.70 eV without RPBE)", "signs": "differ, but only by RPBE's"}}, "entrance": "PET-MAD pressed the molecule through the layer onto the slab and lifted it off in several ways, and DFT relaxed only the highest point of the lowest one or two, with the height of its centre held and springs that keep its bonds from stretching far, which can raise it. A point whose layer then moved by over 0.8 Å is passed over, so the easiest way in may be lower. It lay 2.6 Å from the slab, and at 0.55 eV against the free molecule in rev-vdW-DF2. It was still 1.4 Å above the layer there, so that energy probably comes from bending the molecule or rearranging the layer, which weren't told apart. It may be a real cost of getting ready to bind, or may be the search's. The layer moved by up to 0.3 Å in that relaxation, so a point further in may lie higher.", "rates": {"about": "By transition-state theory, at kT/h over the highest in free energy of the top and the two sides, with no tunnelling, diffusion or count of equivalent paths. Where two fragments meet, a constant is per site, and is to be multiplied by both coverages. The adsorbate's atoms vibrate harmonically on a rigid slab, with imaginary modes and those under 50 cm⁻¹ raised to that, which understates the entropy of what is loosely bound. They leave out the layer's own vibrations and the entropy of its arrangements. The products apart have no energy here, so no rise to them is counted.", "°C": [200, 300, 400], "forward": {"rev-vdW-DF2_zero_point_change_to_the_top_eV": 0.0, "rev-vdW-DF2_prefactor_over_the_top_at_300_°C_per_s": "1.3e+12", "log10_rate_constant_per_s": {"rev-vdW-DF2": [7.7, 8.5, 9.0], "r²SCAN+rVV10": [9.8, 10.2, 10.5], "optB88-vdW": [7.5, 8.3, 8.9], "RPBE": [3.0, 4.6, 5.7], "range": [6.8, 5.6, 4.8], "range_without_RPBE": [2.3, 1.9, 1.6]}}, "from_the_gas": {"about": "Of an ideal gas that is trapped at every collision, and then either leaves or takes this step, on 15 sites a nm². It assumes a free way to where the path begins, which may be a ready hole in the layer, so the real chance may be orders of magnitude lower.", "collisions_per_site_and_s_at_10_Pa": [4600.0, 4100.0, 3800.0], "log10_chance_per_collision_if_the_way_in_is_free": {"rev-vdW-DF2": [0.0, 0.0, 0.0], "r²SCAN+rVV10": [0.0, 0.0, 0.0], "optB88-vdW": [0.0, 0.0, 0.0], "RPBE": [-10.2, -9.5, -9.0], "range": [10.2, 9.5, 9.0], "range_without_RPBE": [0.0, 0.0, 0.0]}}}, "in_rev-vdW-DF2": {"apart": {"RhCl(PF3)2*": "Rh to 5 Rh; Cl to 2 Rh; P to 1 Rh"}, "along_the_path": {"before": {"eV_against_the_top_on_the_structures_mesh": -0.01, "parting_Rh1–P4_Å": 2.23, "bonded": "Rh to 5 Rh; Cl to 1 Rh; P to 1 Rh"}, "top": {"eV_against_the_top_on_the_structures_mesh": 0.0, "parting_Rh1–P4_Å": 2.34, "bonded": "Rh to 5 Rh; Cl to 1 Rh; P to 1 Rh"}, "after": {"eV_against_the_top_on_the_structures_mesh": -0.14, "parting_Rh1–P4_Å": 3.3, "bonded": "Rh to 5 Rh; Cl to 1 Rh; P to 2 Rh"}}, "at_the_top": {"bonds_to_the_slab_Å": {"Rh1–Rh(s)": [2.67, 2.68, 2.76, 2.84, 2.85], "Cl2–Rh(s)": [2.4], "P4–Rh(s)": [2.42]}, "own_bonds_Å": {"Rh1–Cl2": 2.37, "Rh1–P4": 2.34, "F3–P4": 1.57, "P4–F5": 1.61, "P4–F6": 1.6, "Rh1–P8": 2.2, "F7–P8": 1.57, "P8–F9": 1.57, "P8–F10": 1.57}, "bader_charge_e": -0.12, "bader_charges_e": {"Rh1": 0.07, "Cl2": -0.35, "F3": -0.8, "P4": 2.37, "F5": -0.78, "F6": -0.78, "F7": -0.79, "P8": 2.5, "F9": -0.78, "F10": -0.78}, "work_function_eV": {"the_layer_alone": 5.82, "with_it": 5.91}, "wavenumbers_cm-1": "15i 51 53 60 73 79 103 112 126 132 166 181 192 200 202 223 253 277 319 346 360 381 480 491 726 750 821 826 843 856", "to_the_nearest_spectators_Å": ["F7–O(l) 2.77", "F3–O(l) 2.82", "Cl2–O(l) 3.05"], "structure_Å": "Rh1 0.00 0.00 0.77; Cl2 2.11 0.83 1.46; F3 -0.40 3.02 1.80; P4 -1.19 1.66 1.91; F5 -0.66 1.26 3.38; F6 -2.55 2.22 2.55; F7 0.12 -3.00 2.22; P8 -0.15 -1.46 2.41; F9 0.85 -1.23 3.60; F10 -1.49 -1.54 3.22; Rh(s) -0.24 1.49 -1.65; Rh(s) 0.24 -1.15 -1.73; Rh(s) 2.17 0.64 -0.94; Rh(s) -2.32 1.01 -0.12; Rh(s) -1.84 -1.69 -0.16; O(l) 1.69 -3.43 -0.01; O(l) -1.75 4.83 0.11; O(l) 3.88 -1.53 0.64"}}, "notes": ["On the clean face's lowest proposed path DFT found no saddle, as it only falls towards the products, so there is no top to compare."], "doubts": ["Some of these results are doubtful; see the notes after them."], "notes_on_the_results": {"doubts": ["RhCl(PF3)2*, with the layer, moves an atom of the slab by about 0.85 Å, so it doesn't simply lie on the face as that was cut.", "On PET-MAD 12 of 112 starts of RhCl(PF3)2* broke up, so it may split where it reaches the slab, as most of those starts put it in a ready hole in the layer. Its state is only the lowest that stayed whole.", "RhCl(PF3)2* on the clean face is 0.16 eV higher in rev-vdW-DF2 in the lowest pose found with no bond past the usual limit.", "In rev-vdW-DF2 3 of 5 starts of RhCl(PF3)2* on the clean face didn't stay as they were. The lowest of those became Rh(PF3)* + PF3* + Cl*, 0.68 eV below the given state, which may be short-lived.", "On PET-MAD 63 of 112 starts of RhCl(PF3)2* on the clean face broke up, so it may split as it lands. Its state is only the lowest that stayed whole."]}, "run_times": ["a search for a fragment's layers with the learned potential PET-MAD (160 atoms): 5,590 s on 16 vCPUs (Intel Xeon).", "anneals by molecular dynamics, and relaxations with a learned potential, and not DFT (134 atoms): 45 s on one shared H100.", "relaxations with a learned potential, and not DFT (134 atoms): 1 s on one shared H100.", "rev-vdW-DF2 relaxation of a slab in our DFT code, 5 runs (134 atoms): 206 to 1,100 s each on 16 vCPUs (AMD EPYC, Intel Xeon).", "rev-vdW-DF2 single point on a slab in our DFT code, with a search for lower electronic states, 4 runs (134 to 144 atoms): 62 to 1,194 s each on 16 vCPUs (AMD EPYC, Intel Xeon).", "a search for a fragment's poses with the learned potential PET-MAD (130 atoms): 2,266 s on 16 vCPUs (AMD EPYC).", "a search for a step's saddles with the learned potential PET-MAD, 3 runs (130 to 144 atoms): 1,532 to 2,341 s each on 16 vCPUs (AMD EPYC, Intel Xeon).", "a search for a fragment's poses among spectators with the learned potential PET-MAD (144 atoms): 3,944 s on 16 vCPUs (Intel Xeon).", "rev-vdW-DF2 search for a saddle and its ends in our DFT code, with the learned potential PET-MAD choosing the steps, 3 runs (144 atoms): 3,313 to 7,645 s each on 16 vCPUs (AMD EPYC, Intel Xeon).", "r²SCAN+rVV10 single point on a slab in our DFT code, with a search for lower electronic states, 2 runs (134 to 144 atoms): 236 to 736 s each on 16 vCPUs (AMD EPYC, Intel Xeon).", "optB88-vdW single point on a slab in our DFT code, with a search for lower electronic states, 2 runs (134 to 144 atoms): 95 to 165 s each on 16 vCPUs (AMD EPYC, Intel Xeon).", "RPBE single point on a slab in our DFT code, with a search for lower electronic states, 2 runs (134 to 144 atoms): 96 to 106 s each on 16 vCPUs (AMD EPYC, Intel Xeon).", "rev-vdW-DF2 force constants of an adsorbate by finite differences in our DFT code, 2 runs (144 atoms): 3,284 to 3,308 s each on 16 vCPUs (Intel Xeon)."]}